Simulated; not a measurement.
{"property": "hyperfine couplings of a paramagnetic defect, as ESR and ENDOR would see them", "host": "monoclinic HfO₂", "formula": "HfO2", "defect": "Tc on a site of Hf", "symbol": "Tc_Hf", "charge": 0, "spin_S": "3/2", "method": "Every coupling is calculated by DFT, and not measured, in the plane-wave PAW program VASP 6.6.1 (a patched build), with the tensors as in Szász, Hornos, Marsman and Gali (Phys. Rev. B 88, 075202). Each is under its method's name: the screened hybrid HSE06; DD-PBE0, an unscreened hybrid with a share of 1/ε∞ = 0.22 of exact exchange (with ε∞ from r²SCAN in our DFT code); the meta-GGA r²SCAN; or the GGA PBEsol. With less exact exchange a trapped carrier tends to spread further. The cell has 144 sites, on r²SCAN's lattice from our DFT code, with the Γ point alone, a cutoff of 400 eV and the PAW files Hf_sv, O and Tc_sv_GW. The starting structure and the spin came from an earlier search over sites, shapes and spins, in r²SCAN and HSE06 in our DFT code. HSE06 relaxed it at that spin, aiming at forces under 0.05 eV/Å. Each method was then made self-consistent at that one structure and spin, from HSE06's orbitals. The contact term includes VASP's perturbative term for the core's polarisation at O and Tc, which VASP finds with a GGA's potential in every method. It leaves out the frozen core's polarisation at Hf. No quadrupole coupling is given for Hf, as the field gradient there depends too much on the PAW file or on spin–orbit coupling. No zero-field splitting is given, since this method can't give one for spins on heavier atoms or on separate anions. The calculation is scalar-relativistic, with no spin–orbit coupling, and so has no g shift and no orbital term. It has no vibrations either. Nuclear spins, moments and abundances are from EasySpin's table, after Stone (IAEA INDC(NDS)-0658 and 0650).", "lab_check": "For transition-metal guests' own nuclei, the method missed its check against 28 measured couplings: HSE06's median error in a coupling's size was 39%, with 8 within 30%. DD-PBE0's was 39%, r²SCAN's 51% and PBEsol's 48%. Even the 16 d³ and d⁵ ions of V to Fe, which have little orbital moment, were all too small in size in HSE06, by 30 to 57%. The 5 d⁷ and d⁸ ions of Co, Ni and Cu, whose orbital term is left out, were all too large, by 15 to 216%. For nuclei other than transition-metal guests' own, the method passed its check against 73 measured couplings of 45 centres: HSE06's median error in a coupling's size was 7%, with 65 within 30%. DD-PBE0's was 7%, r²SCAN's 10% and PBEsol's 19%. HSE06's median error in 16 measured quadrupole couplings' sizes was 8%, and 58 of 71 centres had the point group of their source's model. Signs weren't checked, and many of the measured values were read from abstracts or from others' tables. Another 8 measured centres have no finished calculation.", "known_error": "In tests in HSE06 on a few centres, the largest coupling of the atom with the most spin changed by up to 7% in a cell twice as large (5 centres, in SiC, AlN, Si₃N₄ and HfO₂), by up to 3% with a higher cutoff and finer grids (9 centres), and by under 1% when relaxed further (10). In the first two of those tests, weaker couplings changed by up to 11% and 6%. All of those were at the Γ point. For five more centres in smaller cells of InGaZnO₄, In₂O₃ and ZnO, three of them at a mean-value point, the higher cutoff and finer grids changed none by over 4%. In narrower gaps the spin reaches further, and the errors are larger: for Se⁺ in Si, in PBEsol, 512 sites on a mesh changed the nearest Si's coupling by about 20%, and a weaker one by over a factor of two. Each PAW file was tested on a few small radicals or free ions, against all-electron X2C in PySCF in the same functional, with the coupling's operator by our own code. Each isotope below has VASP's error in a for the worst test with s-like spin, and for the worst with pure p or d spin, whose a comes from polarisation alone, where there was such a test. Those errors are percentages of the all-electron HSE06 value, and a positive one lies on the side away from zero. With p or d spin, much of r²SCAN's and PBEsol's difference from HSE06 in a is this error in the core's treatment, so b and the atoms' spins compare the functionals more fairly. The field gradients weren't tested in that way. Quadrupole couplings of B, Zn, Ga, Ge and In may be somewhat off. Searching 47 defects again, with three times the random moves, found a state that was over 0.1 eV lower at 5 of their 154 stable charges (3%), all in oxides.", "definitions": "Couplings are for H = S·A·I, with the state's whole spin S, and include the sign of the isotope's magnetic moment. The isotropic part a is the contact term. The axial part b is half of the dipolar principal value of largest size, so an axial tensor has a + 2b along its axis and a − b across it. At g = 2, 28.0 MHz splits a line by 1 mT. Vzz is the electric field gradient's principal value of largest size, and η is |Vxx − Vyy|/|Vzz|. In the methods other than HSE06, b and Vzz are from the principal values whose axes lie nearest to HSE06's. An atom's spin is the net spin, in electrons, of all the space that is nearer to it than to any other atom, so a vacancy's is shared among its neighbours. The parts by angular momentum are those within its PAW sphere, which misses much of a diffuse orbital and can take in some of a neighbour's. Places are in Å from the defect's middle. They and the axes are in the Cartesian frame of the primitive cell below. A small v is a vacancy.", "notes": ["Spin lies in the d shell of Tc. Except in high-spin d⁵ and octahedral d³, the missing orbital term can change its couplings by up to a factor of three, or even their sign."], "structure_in_HSE06": {"in_words": "One Tc lies on a 7-fold site of Hf, with 6 O at 1.93 to 2.16 Å.", "atoms_as_element_x_y_z_spin": ["Tc 0.00 0.00 0.00 2.45", "O -1.65 -1.01 -0.10 0.12", "O -0.68 0.74 -1.69 0.07", "O -1.01 1.50 0.89 0.09", "O 1.12 -1.44 -1.01 0.05", "O 1.62 1.17 -0.75 0.06", "O 0.74 -1.28 1.57 0.06", "O 1.35 1.26 1.97 0.04"]}, "spin_on_all_atoms_by_element": {"HSE06": {"Hf": 0.04, "O": 0.5, "Tc": 2.45}, "DD-PBE0": {"Hf": 0.05, "O": 0.52, "Tc": 2.44}, "r²SCAN": {"Hf": 0.06, "O": 0.55, "Tc": 2.39}, "PBEsol": {"Hf": 0.08, "O": 0.65, "Tc": 2.27}}, "isotopes": {"⁹⁹Tc": {"I": "9/2", "γ/2π_MHz/T": 9.629, "Q_barn": -0.129, "natural_abundance_percent": 0.0, "tests_on_radicals": {"with pure d spin": {"all_electron_a_in_HSE06_MHz": -621, "VASP's_error_percent": {"HSE06": 1, "r²SCAN": 2, "PBEsol": 0}}}}, "¹⁷O": {"I": "5/2", "γ/2π_MHz/T": -5.774, "Q_barn": -0.0256, "natural_abundance_percent": 0.038, "tests_on_radicals": {"with s-like spin": {"all_electron_a_in_HSE06_MHz": -275, "VASP's_error_percent": {"HSE06": 3, "r²SCAN": 15, "PBEsol": 6}}, "with pure p spin": {"all_electron_a_in_HSE06_MHz": -58.8, "VASP's_error_percent": {"HSE06": 5, "r²SCAN": 69, "PBEsol": 19}}, "VASP's_error_in_b_in_HSE06_percent": 2}}, "¹⁷⁷Hf": {"I": "7/2", "γ/2π_MHz/T": 1.728, "Q_barn": 3.37, "natural_abundance_percent": 18.6, "tests_on_radicals": {"with pure d spin": "none", "with s-like spin": {"all_electron_a_in_HSE06_MHz": 511, "VASP's_error_percent": {"HSE06": 10, "r²SCAN": 10, "PBEsol": 12}}, "VASP's_error_in_b_in_HSE06_percent": -7}}}, "about_the_shells": "No symmetry was imposed on the runs. The approximate point group has those of the crystal's operations that keep the nearby atoms within 0.07 Å (0.2 Å in a flexible network, if its bonds match), and the main spins and their couplings within 15%, in HSE06 or on a mesh if one was run. Spins and tensors are averaged over it, since the supercell and its k-point often have less symmetry than the defect. Where they split like nuclei by more than that, the group found is too low. A shell is the nuclei of one element that lie about as far from the defect's middle and whose principal values match within about 5% of the largest, by symmetry or by chance. Its values are their mean, and its place, neighbours and axis are those of one of them. Only the defect's own atoms, those with the most spin and the most strongly coupled are given, and none that lies nearly as close to the defect's image in the next cell. The values are for one frozen structure, whose spin can be gathered on fewer atoms than ESR finds. A real centre that hops or tunnels between like distortions shows their average, and one on another of the host's sites may differ.", "approximate_point_group": "C1", "shells": [{"nucleus": "⁹⁹Tc", "count": 1, "role": "the defect's own and the one with the most spin in HSE06", "place_Å": "0.00 0.00 0.00", "neighbours": "6 O at 1.93 to 2.16 Å", "spin_on_each_atom": {"HSE06": 2.452, "DD-PBE0": 2.437, "r²SCAN": 2.389, "PBEsol": 2.275}, "spin_in_its_sphere_in_HSE06": {"s": 0.01, "p": 0.009, "d": 2.316, "f": 0.002}, "isotropic_a_MHz": {"HSE06": -344, "DD-PBE0": -347, "r²SCAN": -338, "PBEsol": -227}, "core's_part_of_a_in_HSE06_MHz": -80.4, "axial_b_MHz": {"HSE06": 8.02, "DD-PBE0": 8.12, "r²SCAN": 7.24, "PBEsol": 9.13}, "principal_values_in_HSE06_MHz": [-358, -346, -328], "axis_of_b_in_HSE06": "0.47 0.47 0.75", "quadrupole_coupling_eQVzz/h_MHz": {"HSE06": -10.1, "DD-PBE0": -9.97, "r²SCAN": -10.0, "PBEsol": -8.32}, "η_in_HSE06": 0.11}, {"nucleus": "¹⁷O", "count": 1, "place_Å": "1.35 1.26 1.97", "from_the_nearest_atom_with_the_most_spin_Å": 2.71, "neighbours": "3 Hf at 2.07 to 2.13 Å", "spin_on_each_atom": {"HSE06": 0.04, "DD-PBE0": 0.041, "r²SCAN": 0.042, "PBEsol": 0.049}, "spin_in_its_sphere_in_HSE06": {"s": 0.003, "p": 0.026}, "isotropic_a_MHz": {"HSE06": -7.11, "DD-PBE0": -7.1, "r²SCAN": -7.98, "PBEsol": -7.2}, "core's_part_of_a_in_HSE06_MHz": 1.42, "axial_b_MHz": {"HSE06": -2.11, "DD-PBE0": -2.13, "r²SCAN": -2.24, "PBEsol": -2.3}, "principal_values_in_HSE06_MHz": [-11.3, -5.09, -4.91], "axis_of_b_in_HSE06": "0.48 0.50 0.72", "quadrupole_coupling_eQVzz/h_MHz": {"HSE06": 1.71, "DD-PBE0": 1.68, "r²SCAN": 1.61, "PBEsol": 1.38}, "η_in_HSE06": 0.38}, {"nucleus": "¹⁷⁷Hf", "count": 1, "place_Å": "-2.43 -0.36 -2.00", "from_the_nearest_atom_with_the_most_spin_Å": 3.17, "neighbours": "7 O at 2.04 to 2.22 Å", "spin_on_each_atom": {"HSE06": 0.002, "DD-PBE0": 0.003, "r²SCAN": 0.004, "PBEsol": 0.005}, "spin_in_its_sphere_in_HSE06": {"s": 0.001, "p": 0.001, "d": 0.001}, "isotropic_a_MHz": {"HSE06": 9.98, "DD-PBE0": 10.2, "r²SCAN": 10.1, "PBEsol": 12.0}, "axial_b_MHz": {"HSE06": 0.47, "DD-PBE0": 0.48, "r²SCAN": 0.45, "PBEsol": 0.56}, "principal_values_in_HSE06_MHz": [10.9, 9.74, 9.28], "axis_of_b_in_HSE06": "0.77 0.12 0.63"}, {"nucleus": "¹⁷⁷Hf", "count": 1, "place_Å": "0.53 2.26 -2.41", "from_the_nearest_atom_with_the_most_spin_Å": 3.35, "neighbours": "7 O at 2.05 to 2.27 Å", "spin_on_each_atom": {"HSE06": 0.006, "DD-PBE0": 0.006, "r²SCAN": 0.007, "PBEsol": 0.01}, "spin_in_its_sphere_in_HSE06": {"s": 0.001, "p": 0.001, "d": 0.004}, "isotropic_a_MHz": {"HSE06": 6.5, "DD-PBE0": 6.65, "r²SCAN": 6.66, "PBEsol": 7.9}, "axial_b_MHz": {"HSE06": 0.36, "DD-PBE0": 0.36, "r²SCAN": 0.34, "PBEsol": 0.42}, "principal_values_in_HSE06_MHz": [7.22, 6.35, 5.94], "axis_of_b_in_HSE06": "0.21 0.83 -0.53"}, {"nucleus": "¹⁷O", "count": 1, "place_Å": "-0.68 0.74 -1.69", "from_the_nearest_atom_with_the_most_spin_Å": 1.97, "neighbours": "1 Tc at 1.97 Å and 2 Hf at 2.08 to 2.09 Å", "spin_on_each_atom": {"HSE06": 0.073, "DD-PBE0": 0.074, "r²SCAN": 0.08, "PBEsol": 0.091}, "spin_in_its_sphere_in_HSE06": {"p": 0.034}, "isotropic_a_MHz": {"HSE06": -1.11, "DD-PBE0": -1.1, "r²SCAN": -3.57, "PBEsol": -0.69}, "core's_part_of_a_in_HSE06_MHz": 2.13, "axial_b_MHz": {"HSE06": 2.96, "DD-PBE0": 2.93, "r²SCAN": 2.65, "PBEsol": 2.78}, "principal_values_in_HSE06_MHz": [-6.61, 4.8, -1.53], "quadrupole_coupling_eQVzz/h_MHz": {"HSE06": -3.18, "DD-PBE0": -3.15, "r²SCAN": -3.03, "PBEsol": -2.81}, "η_in_HSE06": 0.63}, {"nucleus": "¹⁷O", "count": 1, "place_Å": "-1.65 -1.01 -0.10", "from_the_nearest_atom_with_the_most_spin_Å": 1.93, "neighbours": "1 Tc at 1.93 Å and 2 Hf at 2.06 to 2.16 Å", "spin_on_each_atom": {"HSE06": 0.116, "DD-PBE0": 0.118, "r²SCAN": 0.124, "PBEsol": 0.14}, "spin_in_its_sphere_in_HSE06": {"s": 0.001, "p": 0.063}, "isotropic_a_MHz": {"HSE06": -1.4, "DD-PBE0": -1.31, "r²SCAN": -4.97, "PBEsol": -0.32}, "core's_part_of_a_in_HSE06_MHz": 3.85, "axial_b_MHz": {"HSE06": 3.65, "DD-PBE0": 3.65, "r²SCAN": 3.46, "PBEsol": 3.63}, "principal_values_in_HSE06_MHz": [-6.1, 5.91, -4.02], "axis_of_b_in_HSE06": "0.82 0.40 0.41", "quadrupole_coupling_eQVzz/h_MHz": {"HSE06": -3.39, "DD-PBE0": -3.33, "r²SCAN": -3.17, "PBEsol": -2.87}, "η_in_HSE06": 0.39}, {"nucleus": "¹⁷O", "count": 1, "place_Å": "1.62 1.17 -0.75", "from_the_nearest_atom_with_the_most_spin_Å": 2.13, "neighbours": "1 Tc at 2.13 Å and 3 Hf at 2.15 to 2.27 Å", "spin_on_each_atom": {"HSE06": 0.057, "DD-PBE0": 0.058, "r²SCAN": 0.061, "PBEsol": 0.068}, "spin_in_its_sphere_in_HSE06": {"s": 0.001, "p": 0.025}, "isotropic_a_MHz": {"HSE06": -3.69, "DD-PBE0": -3.68, "r²SCAN": -5.78, "PBEsol": -3.2}, "core's_part_of_a_in_HSE06_MHz": 1.5, "axial_b_MHz": {"HSE06": 1.75, "DD-PBE0": 1.75, "r²SCAN": 1.72, "PBEsol": 1.77}, "principal_values_in_HSE06_MHz": [-5.98, -4.89, -0.18], "axis_of_b_in_HSE06": "-0.28 -0.31 0.91", "quadrupole_coupling_eQVzz/h_MHz": {"HSE06": -1.87, "DD-PBE0": -1.87, "r²SCAN": -1.88, "PBEsol": -1.84}, "η_in_HSE06": 0.33}, {"nucleus": "¹⁷O", "count": 1, "place_Å": "-1.01 1.50 0.89", "from_the_nearest_atom_with_the_most_spin_Å": 2.02, "neighbours": "1 Tc at 2.02 Å and 2 Hf at 2.10 to 2.16 Å", "spin_on_each_atom": {"HSE06": 0.088, "DD-PBE0": 0.09, "r²SCAN": 0.096, "PBEsol": 0.11}, "spin_in_its_sphere_in_HSE06": {"p": 0.044}, "isotropic_a_MHz": {"HSE06": 0.3, "DD-PBE0": 0.32, "r²SCAN": -2.91, "PBEsol": 0.92}, "core's_part_of_a_in_HSE06_MHz": 2.69, "axial_b_MHz": {"HSE06": 2.82, "DD-PBE0": 2.82, "r²SCAN": 2.65, "PBEsol": 2.82}, "principal_values_in_HSE06_MHz": [5.94, -5.09, 0.04], "quadrupole_coupling_eQVzz/h_MHz": {"HSE06": -3.87, "DD-PBE0": -3.81, "r²SCAN": -3.63, "PBEsol": -3.41}, "η_in_HSE06": 0.31}], "agreement_between_methods": {"about": "Each is against HSE06. The overlap is 1 − Σ|s − s′|/Σ(|s| + |s′|) over all atoms, and is 1 where their spins are the same. The counts and the mean are over the shells above that have a principal value of 5 MHz or more in HSE06, and the mean is of the changes' sizes, in the principal value whose axis lies nearest to that of HSE06's largest. DD-PBE0 has nearly HSE06's share of exact exchange in this host, so their agreement is little test.", "DD-PBE0": {"overlap_of_the_atoms'_spins": 0.99, "shells_with_the_same_sign_of_a": "8 of 8", "same_strongest_shell": true, "mean_change_in_the_largest_principal_value_percent": 1}, "r²SCAN": {"overlap_of_the_atoms'_spins": 0.98, "shells_with_the_same_sign_of_a": "7 of 8", "same_strongest_shell": true, "mean_change_in_the_largest_principal_value_percent": 25}, "PBEsol": {"overlap_of_the_atoms'_spins": 0.94, "shells_with_the_same_sign_of_a": "8 of 8", "same_strongest_shell": true, "mean_change_in_the_largest_principal_value_percent": 15}}, "host_crystal": {"space_group": "P2_1/c", "primitive_cell_Å": ["5.1136 0.0000 -0.0068", "0.0000 5.1816 0.0000", "-0.8647 0.0000 5.2237"], "supercell_matrix": [[-1, 2, -1], [1, 2, 1], [2, -1, -1]], "nearest_image_Å": 12.4}, "run_times": ["a rough start in PBEsol or PBEsol+U, an HSE06 relaxation, and the couplings in HSE06 and then in the three other methods, in VASP (144 atoms): 7,375 s on 16 vCPUs (Intel Xeon)."]}